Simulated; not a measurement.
{"formula": "Pb3V2O8", "space_group": "C2", "property": "piezoelectric response", "method": {"name": "r²SCAN, from the Berry phases and stresses of strained cells, the Born charges and the vibrations at Γ, at 0 K", "program": "dft", "known_error": "In our tests of r²SCAN on three crystals like wurtzite, d₃₃ was 2 to 20% from the measured one, and a soft crystal's coefficients, or those whose electrons' and atoms' parts largely cancel, can be much further off."}, "notes": ["The coefficients are the independent ones of one domain, in Voigt's notation, with x along a and y in the plane of a and b. e is for a held strain, and d for a free crystal. Both change sign in the inverted crystal.", "The values leave out spin–orbit coupling.", "The remaining notes are on the crystal's structure and ground state.", "In our tests on thirteen oxides of pentavalent V, the gap in r²SCAN was from 13% narrower than the measured one to 30% wider, and more often wider.", "With spin–orbit coupling a gap in r²SCAN is usually too narrow, so it needn't be nearer the real one than the gap without."], "structure": {"cell": {"a": 9.405, "b": 6.298, "c": 7.483, "beta": 116.19}, "sites": [["Pb", "2a", 0, 0, 0], ["Pb", "4c", 0.2244, 0.946, 0.6187], ["V", "4c", 0.0937, 0.5054, 0.7982], ["O", "4c", 0.026, 0.2868, 0.2933], ["O", "4c", 0.0381, 0.7097, 0.2335], ["O", "4c", 0.2045, 0.5603, 0.6733], ["O", "4c", 0.2249, 0.4579, 0.0392]], "relaxed_in": "r²SCAN", "starting_structure": "a calculated one from the Materials Project"}, "values": {"largest_longitudinal_e_C_per_m2": 1.88, "largest_longitudinal_d_pC_per_N": 32.1, "largest_shear_d_pC_per_N": 51.6, "size_of_hydrostatic_d_pC_per_N": 38.1, "largest_longitudinal_g_mV_m_per_N": 97.8, "largest_thickness_coupling_k2_percent": 18.5, "largest_shear_thickness_coupling_k2_percent": 14.7, "largest_clamped_film_e31f_C_per_m2": 0.95, "largest_harvesting_figure_GPa": 3.0, "e_C_per_m2": {"e14": 0.42, "e16": -0.84, "e21": -1.51, "e22": -1.72, "e23": -0.48, "e25": -0.23, "e34": -0.6, "e36": 0.51}, "d_pC_per_N": {"d14": 15.8, "d16": -38.1, "d21": -10.4, "d22": -31.2, "d23": 3.4, "d25": -8.5, "d34": -26.4, "d36": 21.1}, "elastic_constants_GPa": {"C11": 81.4, "C12": 20.9, "C13": 20.7, "C22": 52.1, "C23": 24.0, "C33": 88.8, "C44": 20.9, "C55": 26.0, "C66": 21.1, "C15": 10.0, "C25": -5.2, "C35": -20.9, "C46": -2.4}}, "ground_state": {"method": "r²SCAN", "program": "dft", "energy_above_hull_meV_per_atom": 0, "magnetic_order": "none"}, "notes_on_the_results": {"notes": ["The longitudinal e is largest in size along (x, y, z) = (−0.54, 0.81, 0.21), at −1.88 C/m². Of that, +0.03 comes from the electrons with the atoms held, and −1.91 from the atoms' shifts, to which the vibration at 98 cm⁻¹ (44% O, 37% Pb and 19% V, by kinetic energy) gives −1.10.", "A plate's most nearly longitudinal thickness vibration has a coupling k² of up to 18.5%, with the plate's normal along b. Along it, the static permittivity with the cell held is 28.2, and the stiffness against stretching is 52 GPa. A shear thickness vibration's k² is up to 14.7%, with the normal along (x, y, z) = (−0.78, 0.00, 0.63). Its motion is along (x, y, z) = (0.00, 1.00, 0.00), with an e of 1.20 C/m² in size and a stiffness at zero field of 23.3 GPa. The static permittivity along that normal is 40.4.", "In a film that its substrate holds in the plane, the transverse coefficient e₃₁,f, which is the charge on its faces for a stretch in the plane, is up to 0.95 C/m² in size, with the film's normal along b. With that normal, e₃₁,f is −0.95 C/m² for a stretch along (x, y, z) = (0.95, 0.00, 0.31), against +0.44 for one across that. Of the −0.95, −0.43 comes from the electrons with the atoms held, and −0.52 from the atoms' shifts, to which the vibration at 98 cm⁻¹ (44% O, 37% Pb and 19% V, by kinetic energy) gives −0.78. The harvesting figure e₃₁,f²/ε is up to 3.0 GPa, with the normal along b, where the film's relative permittivity is 34.5.", "In size, the largest longitudinal d is 32.1 pC/N, along (x, y, z) = (−0.43, 0.88, 0.19). The largest voltage coefficient g of a plate with electrodes on its faces, which is d over the free crystal's permittivity, both along its normal, is 97.8 mV m/N, along b. The largest shear coefficient of any cut is 51.6 pC/N in size, with the field along (x, y, z) = (−0.81, 0.00, 0.59), and the shear in a plane that contains the field. The hydrostatic coefficient, which is the polarisation that an equal pressure on all sides gives, is 38.1 pC/N in size. For a field along the polar axis, in whichever sense gives the larger result, the least of the three principal strain coefficients is −4.6 pC/N."]}, "run_times": {"this_property": ["r²SCAN DFPT Γ-point phonons, permittivity and Born charges with their ground state (13 atoms, 48 k-points, further k-points of its own for the field's response): 41 s on 16 vCPUs (Intel Xeon).", "r²SCAN DFPT Γ-point phonons with their ground state (13 atoms, 196 k-points): 59 s on 16 vCPUs (AMD EPYC).", "r²SCAN single point with Berry-phase polarisation, 9 runs (13 atoms, 100 k-points): 13 to 44 s each on 4 vCPUs, summing to 4.5 min.", "Together these used 45 vCPU-minutes."]}}